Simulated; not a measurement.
{"material": "ZrGe on GaAs(001)", "family": "metallic compounds on III–V and II–VI semiconductors", "design": {"semiconductor": "GaAs", "face": "(001)", "contact": "ZrGe"}, "name": "ZrGe on GaAs(001)", "semiconductor": "GaAs", "semiconductor_face": "(001)", "contact": "ZrGe", "contact_structure": "FeB type", "contact_space_group": "Pnma", "spin": "none, so any magnetic order is left out", "terminating_element": null, "segregated_element": null, "method": "Periodic cells of alternating semiconductor and contact, each with two interfaces and its own orientation of the contact, which takes the strain. The learned potential PET-MAD chose each cell's endings and arrangement. Our DFT code then relaxed all but the semiconductor's middle in r²SCAN (PAW, 480 eV). A barrier joins r²SCAN's Fermi level to the bulk's HSE06 band edges through the electrostatic potential in that middle, with spin–orbit coupling in the valence edge. It and the interface energy are means of the cell's two interfaces. The interface energy is against the bulk semiconductor and the strained contact, whose strain energy is the learned potential's, at the chemical potentials given, and against the pure element for any added atoms. A relaxation has settled once its forces are under 0.12 eV/Å and the next step promises under 0.03 eV, or once they are under 0.35 eV/Å and two steps have gained under 0.03 eV.", "check_against_measurements": {"summary": "This method failed its comparison with measurements on such contacts. Against 47 published barriers of cleanly laid contacts on III–V crystals, nearly all pure metals and two on an antimony-covered face, it was 0.30 eV off (root mean square), and 0.19 eV too low on average. The difference between two contacts on one crystal was 0.22 eV off, which is worse than the 0.17 eV of predicting none, though the difference between two semiconductors under one metal did beat that. These compounds, the ordered alloys and interface energies are unchecked. So these values are this method's, and aren't known to be a real contact's.", "properties": {}}, "notes": ["arsenic's chemical potential is against its layers as r²SCAN relaxed them, which lie much further apart than in grey arsenic", "every interface is clean and at 0 K; the search lets the outer 3 to 4 Å of each crystal mix, which for a reactive metal can take up most or all of the contact, as that may be only 11 Å thick", "the search is short and can miss the lowest arrangement, and the barriers have no image lowering or band bending", "the k-mesh is shifted to leave out the zone's centre, so states at a band's very edge aren't sampled; a negative barrier means that the Fermi level lies in the band, and its size is rough", "VASP supplied the band edges' small steps from the k-mesh to the true extrema, and the spin–orbit shift"], "caution": "Some of these results are doubtful; see the notes after them.", "electron_barrier_eV": 0.74, "hole_barrier_eV": 0.49, "hse06_band_gap_eV": 1.23, "interface_energy_J_per_m2": 0.46, "values_are": "means over the cells", "cells_without_a_result": 0, "barrier_standard_error_eV": 0.14, "barrier_standard_error_is": "from the 0.14 eV by which such a contact's cells usually scatter", "chemical_potentials_against_the_elements_eV": {"Ga": -0.45, "As": -0.45, "Zr": -0.88, "Ge": -0.88}, "cells": [{"contact_face": "(100)", "contact_strains_percent": [4.8, -3.4], "area_angstrom2": 64.3, "formula": "As38Ga32Ge18Zr26", "electron_barrier_eV": 0.74, "hole_barrier_eV": 0.49, "interface_energy_J_per_m2": 0.46, "k_mesh": [6, 2, 1], "largest_force_eV_per_angstrom": 0.075, "relaxation_settled": true, "thickest_mixed_layer_angstrom": 1.9, "contact_atoms": 44, "contact_atoms_over_3.6_angstrom_from_the_semiconductors": 30, "structure_from_the_learned_potential": {"lattice_angstrom": [[4.01, 4.01, 0.0], [-8.019, 8.019, 0.0], [2.516, -4.177, 37.979]], "species": ["Ge", "Ge", "Ge", "Ge", "Ge", "Ge", "Zr", "Zr", "Zr", "Zr", "Zr", "Zr", "As", "As", "As", "As", "As", "Zr", "Ga", "Ga", "Ga", "Ga", "As", "As", "As", "As", "Ga", "Ga", "Ga", "Ga", "As", "As", "As", "As", "Ga", "Ga", "Ga", "Ga", "As", "As", "As", "As", "Ga", "Ga", "Ga", "Ga", "As", "As", "As", "As", "Ga", "Ga", "Ga", "Ga", "As", "As", "As", "As", "Ga", "Ga", "Ga", "Ga", "As", "As", "As", "As", "Ga", "Ga", "Ga", "Ga", "As", "As", "As", "As", "Ga", "Ga", "Ga", "Ga", "Zr", "As", "As", "As", "As", "As", "Zr", "Zr", "Zr", "Zr", "Zr", "Zr", "Ge", "Ge", "Ge", "Ge", "Ge", "Ge", "Zr", "Zr", "Zr", "Zr", "Zr", "Zr", "Ge", "Ge", "Ge", "Ge", "Ge", "Ge", "Zr", "Zr", "Zr", "Zr", "Zr", "Zr"], "cartesian_positions_angstrom": [[-4.819, 10.827, -15.766], [0.546, 5.471, -15.761], [-2.108, 8.155, -15.774], [-2.006, 5.579, -14.972], [-4.683, 8.261, -14.974], [0.644, 2.914, -14.954], [-2.589, 10.401, -14.242], [0.135, 7.689, -14.207], [2.751, 5.022, -14.175], [-3.187, 7.088, -13.027], [-0.538, 4.38, -12.952], [-5.939, 9.666, -12.939], [-1.181, 9.013, -12.375], [-4.002, 11.694, -12.275], [1.36, 6.356, -12.212], [0.352, 2.67, -11.1], [-4.601, 8.282, -11.053], [-2.652, 10.189, -10.546], [-1.5, 5.843, -10.427], [-3.948, 5.857, -10.141], [-1.738, 2.086, -9.917], [-5.886, 9.965, -9.614], [-1.941, 7.983, -8.785], [-1.981, 4.092, -8.578], [2.113, 4.095, -8.475], [-6.164, 7.882, -8.388], [-3.951, 7.938, -7.196], [-0.048, 8.023, -7.166], [0.007, 4.05, -7.12], [3.995, 4.034, -6.895], [0.001, 2.075, -5.634], [0.005, 6.039, -5.695], [-4.007, 5.992, -5.695], [-4.012, 9.946, -5.681], [-6.015, 6.015, -4.253], [2.005, 2.005, -4.253], [2.005, 6.015, -4.253], [-2.005, 6.015, -4.253], [-6.015, 8.019, -2.835], [2.005, 4.01, -2.835], [-2.005, 4.01, -2.835], [-2.005, 8.019, -2.835], [-4.01, 4.01, -1.418], [-4.01, 8.019, -1.418], [4.01, 4.01, -1.418], [0.0, 4.01, -1.418], [-4.01, 6.015, 0.0], [-4.01, 10.024, 0.0], [0.0, 2.005, 0.0], [0.0, 6.015, 0.0], [2.005, 6.015, 1.418], [-2.005, 6.015, 1.418], [-6.015, 6.015, 1.418], [2.005, 2.005, 1.418], [-2.005, 4.01, 2.835], [-2.005, 8.019, 2.835], [-6.015, 8.019, 2.835], [2.005, 4.01, 2.835], [4.01, 4.01, 4.253], [0.0, 4.01, 4.253], [0.0, 8.019, 4.253], [-4.01, 8.019, 4.253], [-0.029, 1.998, 5.695], [0.017, 6.012, 5.694], [-3.937, 6.016, 5.681], [-4.085, 10.023, 5.636], [-6.045, 6.029, 6.898], [1.957, 2.001, 7.122], [-2.013, 2.058, 7.166], [-1.926, 5.962, 7.193], [-1.877, 8.167, 8.39], [-6.111, 7.915, 8.476], [1.914, 3.988, 8.581], [-1.974, 3.955, 8.782], [-3.958, 7.876, 9.611], [-4.1, 11.756, 9.921], [0.13, 5.947, 10.125], [0.155, 3.497, 10.425], [-4.177, 4.647, 10.54], [-2.273, 6.596, 11.051], [-4.686, 9.659, 11.099], [-0.349, 0.644, 12.207], [-5.681, 6.0, 12.265], [-2.999, 3.172, 12.366], [-3.656, 7.928, 12.937], [1.626, 2.536, 12.952], [-1.08, 5.172, 13.023], [-7.038, 7.257, 14.16], [-1.683, 1.854, 14.199], [-4.393, 4.576, 14.23], [-4.927, 9.367, 14.948], [-2.252, 6.672, 14.966], [0.428, 3.998, 14.97], [-2.147, 4.098, 15.766], [-4.821, 6.807, 15.753], [0.534, 1.442, 15.755], [-2.736, 8.879, 16.648], [2.618, 3.527, 16.654], [-0.064, 6.191, 16.66], [-3.401, 5.537, 17.721], [-6.067, 8.213, 17.722], [-0.723, 2.856, 17.73], [-1.501, 7.435, 18.639], [-4.165, 10.107, 18.64], [1.178, 4.76, 18.642], [-5.602, 6.003, 19.328], [-0.25, 0.654, 19.333], [-2.932, 3.332, 19.334], [-3.712, 7.898, 20.25], [1.646, 2.55, 20.246], [-1.036, 5.228, 20.25], [-4.378, 4.564, 21.318], [-7.044, 7.227, 21.316], [-1.686, 1.89, 21.309]]}, "structure_relaxed_in_r2scan": {"lattice_angstrom": [[4.01, 4.01, 0.0], [-8.019, 8.019, 0.0], [2.545, -4.052, 37.975]], "species": ["Ge", "Ge", "Ge", "Ge", "Ge", "Ge", "Zr", "Zr", "Zr", "Zr", "Zr", "Zr", "As", "As", "As", "As", "As", "Zr", "Ga", "Ga", "Ga", "Ga", "As", "As", "As", "As", "Ga", "Ga", "Ga", "Ga", "As", "As", "As", "As", "Ga", "Ga", "Ga", "Ga", "As", "As", "As", "As", "Ga", "Ga", "Ga", "Ga", "As", "As", "As", "As", "Ga", "Ga", "Ga", "Ga", "As", "As", "As", "As", "Ga", "Ga", "Ga", "Ga", "As", "As", "As", "As", "Ga", "Ga", "Ga", "Ga", "As", "As", "As", "As", "Ga", "Ga", "Ga", "Ga", "Zr", "As", "As", "As", "As", "As", "Zr", "Zr", "Zr", "Zr", "Zr", "Zr", "Ge", "Ge", "Ge", "Ge", "Ge", "Ge", "Zr", "Zr", "Zr", "Zr", "Zr", "Zr", "Ge", "Ge", "Ge", "Ge", "Ge", "Ge", "Zr", "Zr", "Zr", "Zr", "Zr", "Zr"], "cartesian_positions_angstrom": [[-4.752, 10.649, -15.772], [0.584, 5.29, -15.784], [-2.086, 7.992, -15.798], [-1.971, 5.498, -15.018], [-4.614, 8.131, -15.003], [0.75, 2.753, -15.066], [-2.471, 10.253, -14.265], [0.212, 7.563, -14.275], [2.845, 4.866, -14.207], [-3.154, 7.022, -12.987], [-0.456, 4.22, -13.171], [-5.845, 9.592, -12.994], [-0.995, 8.89, -12.392], [-3.792, 11.574, -12.283], [1.375, 6.142, -12.288], [0.325, 2.614, -11.195], [-4.358, 8.477, -11.048], [-2.174, 10.2, -10.518], [-1.721, 5.225, -10.928], [-3.526, 6.444, -9.619], [-1.739, 1.995, -9.984], [-5.907, 9.935, -9.684], [-2.103, 8.24, -8.563], [-2.024, 4.04, -8.642], [2.089, 4.059, -8.512], [-6.118, 7.94, -8.346], [-4.028, 8.098, -7.031], [-0.085, 8.031, -7.174], [-0.019, 4.065, -7.175], [3.976, 4.077, -6.94], [-0.009, 2.108, -5.654], [0.003, 6.041, -5.71], [-4.007, 6.021, -5.696], [-4.036, 10.064, -5.604], [-6.015, 6.015, -4.253], [2.005, 2.005, -4.253], [2.005, 6.015, -4.253], [-2.005, 6.015, -4.253], [-6.015, 8.019, -2.835], [2.005, 4.01, -2.835], [-2.005, 4.01, -2.835], [-2.005, 8.019, -2.835], [-4.01, 4.01, -1.418], [-4.01, 8.019, -1.418], [4.01, 4.01, -1.418], [0.0, 4.01, -1.418], [-4.01, 6.015, 0.0], [-4.01, 10.024, 0.0], [0.0, 2.005, 0.0], [0.0, 6.015, 0.0], [2.005, 6.015, 1.418], [-2.005, 6.015, 1.418], [-6.015, 6.015, 1.418], [2.005, 2.005, 1.418], [-2.005, 4.01, 2.835], [-2.005, 8.019, 2.835], [-6.015, 8.019, 2.835], [2.005, 4.01, 2.835], [4.01, 4.01, 4.253], [0.0, 4.01, 4.253], [0.0, 8.019, 4.253], [-4.01, 8.019, 4.253], [-0.032, 2.002, 5.708], [-0.013, 6.014, 5.695], [-4.054, 6.043, 5.604], [-4.111, 10.037, 5.656], [-6.082, 6.065, 6.948], [1.944, 2.03, 7.169], [-2.024, 2.093, 7.171], [-2.091, 6.037, 7.032], [-1.941, 8.132, 8.343], [-6.066, 7.957, 8.528], [1.948, 4.032, 8.637], [-2.233, 4.108, 8.561], [-3.922, 7.945, 9.705], [-4.026, 11.796, 9.966], [-0.445, 5.537, 9.624], [0.75, 3.722, 10.925], [-4.202, 4.185, 10.503], [-2.493, 6.366, 11.039], [-4.601, 9.746, 11.242], [-0.181, 0.675, 12.261], [-5.59, 5.793, 12.26], [-2.924, 3.001, 12.388], [-3.632, 7.823, 13.0], [1.733, 2.468, 13.168], [-1.062, 5.159, 12.984], [-6.958, 7.157, 14.159], [-1.621, 1.782, 14.272], [-4.306, 4.468, 14.255], [-4.841, 9.256, 15.058], [-2.183, 6.611, 15.002], [0.442, 3.965, 15.015], [-2.053, 4.088, 15.788], [-4.721, 6.743, 15.756], [0.652, 1.405, 15.769], [-2.636, 8.828, 16.656], [2.709, 3.499, 16.658], [0.027, 6.178, 16.67], [-3.29, 5.53, 17.77], [-5.948, 8.187, 17.76], [-0.623, 2.834, 17.759], [-1.39, 7.424, 18.661], [-4.064, 10.094, 18.651], [1.277, 4.739, 18.648], [-5.552, 5.937, 19.314], [-0.198, 0.593, 19.314], [-2.871, 3.266, 19.301], [-3.648, 7.832, 20.204], [1.703, 2.492, 20.202], [-0.98, 5.17, 20.197], [-4.284, 4.512, 21.305], [-6.974, 7.196, 21.305], [-1.635, 1.855, 21.292]]}}], "notes_on_the_results": {"notes": ["in cell 1 the two interfaces together are rich in the semiconductor's anions, as the search could choose among a face's endings and add atoms; a real contact with fewer to draw on could have another barrier", "the chemical potentials given are in the middle of the range that the two crystals allow; the search could add or remove atoms at those, as if from a reservoir, and the interface energy includes what that gained; had the two crystals been their only source, with pure elements left over, the same cells would give about 1.7 J/m², or less if those elements reacted in turn", "in its cell the two crystals have mixed, so the interface isn't abrupt: the barrier there is that of the mixed layer found, and not of the contact's own crystal and face, and the interface energy includes the heat of that reaction, as far as this thin cell and short search let it go", "the calculated gap is 0.2 to 0.4 eV narrower than the measured one"]}, "run_times": ["structure search with the learned potential PET-MAD (114 atoms): 630 s on 16 vCPUs (AMD EPYC).", "r²SCAN relaxation in our DFT code (114 atoms): 149 s on 16 vCPUs (AMD EPYC).", "r²SCAN single point in our DFT code (114 atoms): 553 s on 16 vCPUs (AMD EPYC)."]}